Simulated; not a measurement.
{"formula": "Ru2Rh3Pt", "space_group": "Cmcm", "property": "Mössbauer parameters", "of": {"nucleus": "99Ru"}, "method": {"name": "r²SCAN", "program": "dft", "known_error": "In our tests its isomer shifts missed 11 measured ones by 0.06 mm/s on average, of a range of 1.9."}, "notes": ["The parameters are for atoms at rest. Velocities are for the γ ray of 89.4 keV. The coupling is eQVzz, for the excited level's tabulated quadrupole moment Q of +231 mb (Stone, IAEA, INDC(NDS)-0833, 2021). A site's number counts its element's sites in the structure's order.", "The isomer shift is against Ru metal, from the density at the nucleus by a straight line that is fitted to the measured shifts of 11 sites. Four of those are complex ions, which we calculated in salts of our own choice. We haven't compared this nucleus's calculated couplings with measured ones.", "Spin–orbit coupling is left out, which can move the gradients at and beside Pt. In our tests it moved some heavy elements' by next to nothing, and Bi's in Bi₂Se₃ by over half."], "structure": {"cell": {"a": 2.701, "b": 14.09, "c": 8.776}, "sites": [["Ru", "4a", 0, 0, 0], ["Ru", "4c", 0, 0.4455, 0.25], ["Rh", "4c", 0, 0.107, 0.25], ["Rh", "8f", 0, 0.3382, 0.502], ["Pt", "4c", 0, 0.7791, 0.25]], "relaxed_in": "r²SCAN", "starting_structure": "a calculated one from the Alexandria database"}, "values": {"sites": {"Ru1": {"isomer_shift_mm_per_s": -0.01, "quadrupole_coupling_mm_per_s": 0.13, "Vzz_1e21_V_per_m2": 1.72, "asymmetry": 0.37, "Vzz_axis": "at 43° to its shortest bond (to Rh)"}, "Ru2": {"isomer_shift_mm_per_s": -0.08, "quadrupole_coupling_mm_per_s": -0.15, "Vzz_1e21_V_per_m2": -1.97, "asymmetry": 0.55, "Vzz_axis": "along c"}}, "mean_isomer_shift_mm_per_s": -0.05}, "ground_state": {"method": "r²SCAN", "program": "dft", "energy_above_hull_meV_per_atom": 44, "magnetic_order": "none"}, "notes_on_the_results": {"notes": ["At Ru1, a coarser mesh of k-points changes the quadrupole coupling by 0.01 mm/s.", "By Löwdin's projections, Ru1's d orbitals hold 7.14 electrons, and dxy + dx²−y² − (dxz + dyz)/2 − dz² is +0.06, with z along the axis of Vzz; Ru2's d orbitals hold 7.18 electrons, and dxy + dx²−y² − (dxz + dyz)/2 − dz² is −0.05, with z along the axis of Vzz. These counts move charge from anions to cations, so they compare only between sites with like neighbours, and to about 0.03 electron. A positive imbalance makes Vzz more positive, but uneven p orbitals, which aren't counted, often outweigh it."]}, "run_times": {"this_property": ["r²SCAN single point with electric field gradients (12 atoms, 1,344 k-points): 18 s on 16 vCPUs (AMD EPYC).", "r²SCAN single point with electric field gradients (12 atoms, 540 k-points): 73 s on 4 vCPUs (Intel Xeon).", "r²SCAN single point (12 atoms, 540 k-points): 68 s on 4 vCPUs (Intel Xeon).", "Together these used 14 vCPU-minutes."]}}